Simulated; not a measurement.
{"formula": "B4C", "space_group": "Cm", "property": "sound speeds, the Debye temperature, and rough estimates of the thermal conductivity", "method": {"name": "Christoffel's equation for sound, starting from the crystal as relaxed in BEEF-vdW", "program": "VASP 6.6.1", "run_in": "BEEF-vdW", "by_quantity": ["Debye temperature, longitudinal speed of sound, transverse speed of sound: BEEF-vdW, from the elastic constants"], "in_general": "The elastic constants, from strained cells in the ground state's own method, give the speeds and the Debye temperature. Cahill's model gives the conductivity of a glass, and Slack's formula a rough one for the crystal, with no scattering calculated and the anharmonicity guessed from Poisson's ratio. In our test on 51 measured crystals, with r²SCAN's elastic constants, Slack's was typically off by a factor of 2.6, either way. The ground state's own program gives the stresses. Our own scripts fit the elastic constants to them, and apply the published formulas.", "caveats": ["Real boron carbide has mostly B₁₁C icosahedra and C–B–C chains, and is rhombohedral because the C takes different places in different icosahedra. In this ordered monoclinic model it always takes the same."]}, "structure": {"cell": {"a": 8.778, "b": 5.609, "c": 5.06, "beta": 118.84}, "sites": [["B", "2a", 0, 0, 0], ["B", "2a", 0.1852, 0, 0.657], ["B", "2a", 0.3835, 0, 0.6315], ["B", "2a", 0.694, 0, 0.8089], ["B", "4b", 0.0246, 0.1626, 0.3241], ["B", "4b", 0.1326, 0.2568, 0.1188], ["B", "4b", 0.251, 0.2543, 0.5142], ["B", "4b", 0.3569, 0.1611, 0.3043], ["C", "2a", 0.1965, 0, 0.994], ["C", "2a", 0.5729, 0, 0.9236], ["C", "2a", 0.8175, 0, 0.701]], "relaxed_in": "BEEF-vdW", "starting_structure": "a calculated one from the Materials Project"}, "values": {"longitudinal_sound_speed_of_a_polycrystal_in_km/s": 14.16, "shear_sound_speed_of_a_polycrystal_in_km/s": 8.95, "Debye_mean_of_the_sound_speeds_in_km/s": 9.81, "highest_sound_speed_in_any_direction_in_km/s": 15.06, "lowest_sound_speed_in_any_direction_in_km/s": 7.95, "acoustic_impedance_of_a_polycrystal_in_MRayl": 35.7, "Debye_temperature_from_the_elastic_constants_in_K": 1507, "least_lattice_thermal_conductivity_at_300_K_by_Cahill's_model_in_W/(m_K)": 1.86, "lattice_thermal_conductivity_at_300_K_by_Slack's_formula_in_W/(m_K)": 98.0}, "notes_on_the_results": {"notes": ["Sound, from the elastic constants by VASP's BEEF-vdW: in a polycrystal 14.16 km/s lengthwise and 8.95 in shear, from a bulk modulus of 237 GPa, a shear modulus of 202 GPa and a density of 2.52 g/cm³. Its acoustic impedance is 35.7 MRayl.", "The three waves' speeds in km/s are 14.15, 8.71 and 8.61 along a; 14.69, 9.59 and 7.98 along b; 13.94, 9.79 and 8.26 along c. Over all directions they range from 7.95 to 15.06.", "Debye temperature: 1507 K, from a mean speed of 9.81 km/s, which is over the single crystal's directions and weights the slowest waves most.", "Cahill's model gives 1.86 W/(m K) at 300 K for the conductivity that its lattice would have as a glass, which is roughly the least that it could have.", "Slack's formula gives 98 W/(m K) at 300 K, for 15 atoms in the primitive cell and a Grüneisen parameter of 1.17, which is only guessed from Poisson's ratio, 0.17. No scattering of phonons was calculated."]}, "run_times": {"this_calculation": ["The learned potential PET-OMat, finite-difference Hessian to precondition DFT's relaxation, 9 runs (15 atoms): 9 to 14 s each on 4 vCPUs (AMD EPYC), summing to 1.8 min.", "VASP, BEEF-vdW relaxation in a fixed cell for the elastic constants, 9 runs (15 atoms, 180 k-points): from 64 s (2 steps) to 3.0 min (4 steps) on 32 vCPUs, summing to 17 min.", "Together these used 9.3 vCPU-hours."]}}